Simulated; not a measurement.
{"formula": "Al6C3N2", "space_group": "R-3m", "property": "Seebeck coefficient against doping and temperature", "of": {"carriers": "holes"}, "method": {"name": "Boltzmann equation at a constant relaxation time, on r²SCAN's bands with spin–orbit coupling", "program": "The DFT code and BoltzTraP2 26.3.1", "known_error": "In our tests on six undoped semimetals at 300 K, it had the wrong sign in four, and missed the measured coefficients by 9 to 177 μV/K. In later tests with the DFT code on ScAs and WSi₂, whose bands overlap by over 1 eV, it had the right signs, and missed their small coefficients by up to 7 μV/K. In our tests on 18 doped crystals with gaps under 1 eV in r²SCAN, it missed 76 measured coefficients by 24 μV/K in the median, and nine in ten by under 100. Our checks add no k-points between the lines that a note describes, so a value can occasionally be off by several times what they show, above all where many bands cross near an edge, as in a supercell."}, "notes": ["The undoped values hang on the gap, and the coefficient above all on the assumption that electrons and holes have the same relaxation time.", "Each mass is that of one parabolic band with as many holes and the same conductivity or Seebeck coefficient. Those are of the holes alone, and count the undoped crystal's own among them.", "While one sign of carrier conducts, the coefficient depends on how the relaxation time changes with energy, and not on its length. The second set of values has scattering in proportion to the density of states, which in doped crystals missed measurements by more, nearly always falling short, and sometimes had the wrong sign.", "Doping only moves the Fermi level in the static crystal's bands, which is crude at 10²¹ per cm³. Phonon drag and polarons are left out, and whether the crystal can be so doped or so heated isn't calculated."], "caution": "Some of these results are doubtful; see the notes after them.", "values": {"net_doping_per_cm3": [1e+18, 1e+19, 1e+20, 1e+21], "seebeck_coefficient_microvolt_per_K": {"300 K": [-91, -88, -37, 59], "600 K": [-81, -79, -58, 82], "900 K": [-74, -73, -60, 73]}, "seebeck_coefficient_with_scattering_by_density_of_states_microvolt_per_K": {"300 K": [-134, -134, -121, 59], "600 K": [-122, -122, -118, 55], "900 K": [-115, -115, -113, 11]}, "seebeck_coefficient_by_axis_microvolt_per_K": {"a": {"300 K": [-91, -88, -37, 59], "600 K": [-81, -79, -58, 82], "900 K": [-74, -73, -60, 73]}, "c": {"300 K": [-146, null, null, null], "600 K": [-144, -145, -153, null], "900 K": [-139, -139, -142, null]}}, "conductivity_over_relaxation_time_1e18_per_ohm_m_s": {"300 K": [6.1, 5.9, 5.0, 16], "600 K": [13, 13, 11, 18], "900 K": [19, 19, 18, 20]}, "conductivity_over_relaxation_time_by_axis_1e18_per_ohm_m_s": {"a": {"300 K": [9.2, 8.9, 7.5, 25], "600 K": [19, 19, 17, 26], "900 K": [28, 28, 26, 30]}, "c": {"300 K": [0.023, 0.022, null, null], "600 K": [0.043, 0.042, 0.034, null], "900 K": [0.062, 0.062, 0.054, 0.028]}}, "undoped_seebeck_coefficient_microvolt_per_K": {"300 K": -91, "600 K": -81, "900 K": -75}, "undoped_seebeck_coefficient_with_scattering_by_density_of_states_microvolt_per_K": {"300 K": -134, "600 K": -122, "900 K": -115}, "undoped_seebeck_coefficient_by_axis_microvolt_per_K": {"a": {"300 K": -91, "600 K": -81, "900 K": -75}, "c": {"300 K": -146, "600 K": -144, "900 K": -139}}, "undoped_conductivity_over_relaxation_time_1e18_per_ohm_m_s": {"300 K": 6.1, "600 K": 13, "900 K": 19}, "undoped_conductivity_over_relaxation_time_by_axis_1e18_per_ohm_m_s": {"a": {"300 K": 9.2, "600 K": 19, "900 K": 28}, "c": {"300 K": 0.023, "600 K": 0.043, "900 K": 0.063}}, "undoped_carriers_of_each_sign_per_cm3": {"300 K": 7.9e+19, "600 K": 1.7e+20, "900 K": 2.5e+20}, "fermi_level_below_the_valence_band_top_eV": {"300 K": [-0.02, -0.02, 0.0, 0.13], "600 K": [-0.04, -0.03, -0.02, 0.12], "900 K": [-0.05, -0.05, -0.03, 0.12]}, "conductivity_mass_in_electron_masses": {"300 K": [2.0, 2.0, 2.0, 1.7], "600 K": [1.8, 1.8, 1.8, 1.7], "900 K": [1.7, 1.7, 1.7, 1.7]}, "seebeck_mass_in_electron_masses": {"300 K": [3.2, 3.2, 3.1, 2.0], "600 K": [2.4, 2.4, 2.4, 1.9], "900 K": [2.0, 2.0, 2.0, 1.8]}, "highest_power_factor_over_relaxation_time_1e10_W_per_m_K2_s": {"300 K": 6.7, "600 K": 12, "900 K": 11}, "doping_at_that_power_factor_per_cm3": {"300 K": 7e+20, "600 K": 1e+21, "900 K": 1e+21}, "seebeck_coefficient_at_that_power_factor_microvolt_per_K": {"300 K": 80, "600 K": 82, "900 K": 73}, "gap_of_these_bands_eV": 0.0}, "structure": {"cell": {"a": 3.257, "c": 40.257}, "sites": [["Al", "6c", 0, 0, 0.0873], ["Al", "6c", 0, 0, 0.1893], ["Al", "6c", 0, 0, 0.3087], ["C", "3a", 0, 0, 0], ["C", "6c", 0, 0, 0.1349], ["N", "6c", 0, 0, 0.2636]], "relaxed_in": "r²SCAN", "starting_structure": "a measured one from the Crystallography Open Database"}, "ground_state": {"method": "r²SCAN", "program": "dft", "energy_above_hull_meV_per_atom": 101, "magnetic_order": "none"}, "notes_on_the_results": {"notes": ["The undoped crystal's own electrons and holes change the coefficient by 10 μV/K or more up to 10²⁰ per cm³ at 300 K, up to 10²¹ at 600 K and up to 10²¹ at 900 K, and the second set's often at heavier doping and lower temperature too. Those values, of which some even have their sign reversed, hang on the gap, and on giving electrons and holes the same relaxation time. r²SCAN can close a real gap. HSE06 gives these bands a gap of 0.40 eV.", "The bands have next to no gap or overlap, against a gap or overlap of under 0.05 eV without spin–orbit coupling. A narrow gap or an overlap can change much with the method, and these results with it.", "The sums count the calculated bands' states within 1.2 eV of the band edges, with BoltzTraP2's limit on the Fermi function's argument (fd._FD_XMAX) set to 60. For the second set, our script finds the mean squared velocity at each energy in bins of 0.005 meV, on up to eight randomly shifted k-meshes.", "BoltzTraP2 interpolated the bands from 1,594 k-points that symmetry leaves distinct, and misses further points near the edges by about 1 meV. The crystal's lattice planes lie up to 13.4 Å apart, so each k-point near a band edge was put on a line of 16 across the zone, at right angles to those planes. As a check, the sums were repeated with lines of half as many, and with a Fourier series that is smoother from one line to the next, and on a coarser mesh of the interpolated bands, each time with other random shifts. That changes the given tables of Seebeck coefficients and conductivities by 5% or less, with a coefficient's size taken as at least 86 μV/K and at most 500. Any that it changes by over 5%, or doesn't give, is null, as is an axis's coefficient wherever its conductivity is. So is any mass or power factor that rests on one, or itself changes by over 10%, or whose best doping isn't settled.", "If the real crystal has a gap, even HSE06 may leave it too narrow or closed, since the structure was relaxed without one, which can move the bonds that set it.", "The values without an axis are for grains of all orientations side by side. It can conduct under 5% as well along c as it does at best, so the coefficient there is of little use, and a few carriers of the other sign can set it.", "The highest power factor is sought among the dopings of 10¹⁷ to 10²¹ per cm³ that give the coefficient the carriers' own sign, and leave the Fermi level within 0.5 eV of the gap. At 600 and 900 K it is still rising at one of those limits. At 300, 600 and 900 K its coefficient is under 100 μV/K in size, so the carriers' own conduction of heat would leave a poor thermoelectric.", "The remaining notes are on the crystal's structure and ground state.", "The ground state's bands, in r²SCAN, touch or overlap only slightly, and that functional can close a real gap."]}, "run_times": {"this_property": ["r²SCAN+SOC single point with band energies, 3 runs (11 atoms, 484 k-points): from 7 s (bands at 40 k-points) to 11 s (bands at 156 k-points) on 16 vCPUs (AMD EPYC), summing to 29 s.", "r²SCAN+SOC single point with band energies, 6 runs (11 atoms, 484 k-points): from 51 s (bands at 216 k-points) to 87 s (bands at 217 k-points) on 4 vCPUs (Intel Xeon), summing to 7.8 min.", "BoltzTraP2, band interpolation and Boltzmann transport, 4 runs (11 atoms, 5 bands): from 11 s (814 irreducible k-points) to 60 s (1,594 irreducible k-points) on 4 vCPUs (AMD EPYC), summing to 2.6 min.", "Together these used 49 vCPU-minutes."]}}